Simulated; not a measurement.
{"formula": "LaFe3Ge2", "space_group": "P6_3/mmc", "property": "relaxed structure and formation energy", "method": {"name": "r²SCAN", "program": "dft", "known_error": "On magnetic metals in our tests, it missed measured formation enthalpies by 0.08 eV per atom and volumes by 2% on average. Its competing phases and elements may have used any of our builds. Put on one zero, their energies agreed within 0.13 meV per atom in nine of ten, but about one magnetic run in fifty ended in another state."}, "notes": ["A learned potential took the relaxation's first steps, and DFT finished it. No distortion of lower symmetry was looked for, except any that an order of spins or orbitals brings, so the crystal may be unstable against one.", "The hull is built from a list of measured and predicted phases of these elements, in the same method. Most of those were relaxed by a learned potential and then loosely by DFT, which in a few left the potential's cell as it was.", "In our tests the cohesive energies of 22 transition metals missed by 0.4 eV per atom on average, and a compound carries its elements' errors in proportion.", "The states at the Fermi level are averaged over about 0.1 eV.", "A label such as Fe1 counts that element's sites, in the structure's order.", "The formation energy is relative to double hcp La, ferromagnetic bcc Fe and diamond Ge.", "Our list of phases has no other structure of this formula, so none was compared.", "r²SCAN puts the magnetic metals Cr, Fe and Co too low in energy beside many of their compounds, so one that has been made can seem unstable, most of all where that element is among its competing phases. In our tests, the formation energies of CoSb, Co₂P, Zr₂Co, HfCo₂, FeGe, FeSi and Cr₃Si lay about 0.1 to 0.2 eV per atom above measured ones, but those of Pt's alloys with Cr or Fe (CrPt₃, FePt, FePt₃ and Fe₃Pt) lay about as far below.", "r²SCAN can give a metal moments that are too large, or that the real one lacks, and can choose the wrong order."], "caution": "Some of these results are doubtful; see the notes after them.", "values": {"formation_energy_eV_per_atom": -0.376, "energy_above_hull_meV_per_atom": 32, "cohesive_energy_eV_per_atom": 4.66, "band_gap_eV": 0.0, "states_at_fermi_level_per_eV_per_atom": 0.54, "unenhanced_sommerfeld_coefficient_mJ_per_K2_per_mol_of_atoms": 1.26, "density_g_per_cm3": 7.24, "volume_Å3_per_atom": 17.26, "magnetic_order": "ferromagnetic", "kind_of_order_is_decided_in_this_method": false, "net_moment_μB_per_formula_unit": 6.99, "dimensions_of_bonding": 3, "is_polar": false, "nearest_neighbours_Å": {"Fe–Ge": 2.43, "Fe–Fe": 2.52, "La–Ge": 3.13}, "neighbours": {"La": "6 Ge at 3.13 Å and 8 Fe (6 at 3.58 and 2 at 3.62 Å)", "Fe1": "6 Fe at 2.52 Å and 6 Ge at 2.81 Å", "Fe2": "4 Ge (3 at 2.43 and 1 at 2.47 Å), 3 Fe at 2.52 Å and 3 La at 3.58 Å [3 more Fe at 2.98 Å]", "Ge": "7 Fe (3 at 2.43, 1 at 2.47 and 3 at 2.81 Å) and 3 La at 3.13 Å"}, "shortest_distances_of_other_pairs_Å": {"Ge–Ge": 3.89}, "lowest_mixture_of_other_formulas": [{"formula": "Fe9Ge", "space_group": "C2/m", "share_of_atoms": 0.556, "formation_energy_eV_per_atom": -0.05, "structure_is_by_analogy": true}, {"formula": "La3Ge5", "space_group": "Fdd2", "share_of_atoms": 0.444, "formation_energy_eV_per_atom": -0.855, "structure_is_from": "the Materials Project"}], "energy_above_that_mixture_meV_per_atom": 32}, "structure": {"cell": {"a": 4.061, "c": 14.496}, "sites": [["La", "2b", 0, 0, 0.25], ["Fe", "2a", 0, 0, 0], ["Fe", "4f", "1/3", "2/3", 0.0636], ["Ge", "4f", "1/3", "2/3", 0.607]], "relaxed_in": "r²SCAN", "before_relaxation": {"source": "a calculated one from the Open Quantum Materials Database", "space_group": "P6_3/mmc", "cell": {"a": 4.062, "c": 14.167}, "sites": [["La", "2b", 0, 0, 0.25], ["Fe", "2a", 0, 0, 0], ["Fe", "4f", "1/3", "2/3", 0.0625], ["Ge", "4f", "1/3", "2/3", 0.6075]]}}, "notes_on_the_results": {"notes": ["The relaxed crystal is itself among the listed phases, one from OQMD.", "The magnetic order is undecided, since the lowest states are too close to rank with confidence."]}, "run_times": {"relaxation_and_ground_state": ["The learned potential PET-OMat, first guess at the structure, which DFT may not use (12 atoms): 9 s on 4 vCPUs (AMD EPYC).", "r²SCAN single point, 24 runs (12 atoms): from 9 s (243 k-points, light settings) to 80 s (243 k-points, spin-polarised, light settings) on 4 vCPUs (Intel Xeon), summing to 15 min.", "r²SCAN single point, 15 runs (spin-polarised): from 15 s (24 atoms, 150 k-points, light settings) to 2.1 min (48 atoms, 144 k-points) on 16 vCPUs (Intel Xeon), summing to 12 min.", "r²SCAN relaxation, 5 runs (spin-polarised): from 18 s (12 atoms, 243 k-points, 6 steps) to 1.9 min (48 atoms, 48 k-points, 7 steps) on 16 vCPUs (Intel Xeon), summing to 6.4 min.", "r²SCAN single point with band energies (12 atoms, 576 k-points, bands at 108 k-points, spin-polarised): 26 s on 16 vCPUs (Intel Xeon).", "Together these used 5.9 vCPU-hours."]}}